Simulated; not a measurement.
{"formula": "Ga2S3", "space_group": "P6_1", "property": "Bader charges", "method": {"name": "r²SCAN, with Bader's analysis of the density", "program": "our DFT code", "known_error": "In our tests on over 100 crystals, our DFT code's and VASP's mean charges of an element differed by 0.01 e in the median, and by about 0.3 e at most, in perchlorates, where our DFT code's match a calculation with all the electrons."}, "notes": ["A Bader charge is not an oxidation state: in a salt it's usually smaller, and in an alloy it also counts how the atoms share the space.", "Our own script averages the atoms' charges, and gives any maximum of the density on a bond between two like atoms of a non-metal or metalloid to those atoms.", "The remaining notes are on the crystal's structure and ground state.", "The gap in r²SCAN is typically 20 to 30% too narrow, by our tests."], "structure": {"cell": {"a": 6.476, "c": 18.141}, "sites": [["Ga", "6a", 0.0055, 0.3313, 0], ["Ga", "6a", 0.018, 0.3641, 0.6636], ["S", "6a", 0.0012, 0.3455, 0.8721], ["S", "6a", 0.0149, 0.3341, 0.5363], ["S", "6a", 0.0129, 0.6743, 0.7112]], "relaxed_in": "r²SCAN", "starting_structure": "a calculated one from the Materials Cloud three-dimensional crystals database, as copied in the data set Massive Atomic Diversity"}, "values": {"mean_charges_e": {"Ga": 1.32, "S": -0.88}, "mean_basin_volumes_Å3": {"Ga": 12.5, "S": 28.3}}, "ground_state": {"method": "r²SCAN", "program": "our DFT code", "energy_above_hull_meV_per_atom": 0, "magnetic_order": "none"}, "run_times": {"this_property": ["Our DFT code, r²SCAN single point with Bader charges (30 atoms, 72 k-points): 23 s on 16 vCPUs (AMD EPYC)."]}}